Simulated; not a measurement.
{"formula": "Ca6MoO8", "space_group": "I4/mmm", "property": "electric field gradients and quadrupole couplings", "method": {"name": "r²SCAN+U (U = 2.7 eV on Mo)", "program": "dft", "known_error": "In our tests on 74 crystals, none a known magnet or with a U, 83 quadrupole couplings lay typically 10% from the measured ones, but small ones can be far off, and in four salts with nearly degenerate d orbitals Fe's Mössbauer splittings were mostly 1.6 to 3 times too large."}, "notes": ["The gradients are for atoms at rest. Vzz is the tensor's principal value of largest size. A coupling is the size of eQVzz/h, for the isotope's tabulated quadrupole moment Q (Stone, IAEA, INDC(NDS)-0833, 2021). A site's number counts its element's sites in the structure's order.", "The gradients are those of the magnetic state, whose order, uneven filling of the orbitals or slight distortion can give a site a gradient or an asymmetry that the structure's symmetry forbids. Where it makes a site's atoms differ, the largest is given. An NQR line leaves out the hyperfine field of that order, which would split it.", "The remaining notes are on the crystal's structure and ground state.", "The gap in r²SCAN+U may be too narrow, but a U on Mo or W can also open a gap in a crystal that is really a metal.", "r²SCAN+U can choose the wrong magnetic order, or give one to a crystal that really has none.", "With a U, an order of the d orbitals can distort a crystal far more than it really does."], "caution": "The crystal's structure or ground state is in some doubt; see the notes after the results.", "structure": {"cell": {"a": 6.682, "c": 9.524}, "sites": [["Ca", "4c", 0, 0.5, 0], ["Ca", "8f", 0.25, 0.25, 0.25], ["Mo", "2a", 0, 0, 0], ["O", "4d", 0, 0.5, 0.25], ["O", "4e", 0, 0, 0.225], ["O", "8h", 0.2166, 0.2166, 0]], "relaxed_in": "r²SCAN+U (U = 2.7 eV on Mo)", "starting_structure": "a calculated one from the Alexandria database"}, "values": {"sites": {"Ca1": {"Vzz_1e21_V_per_m2": 2.55, "asymmetry": 0.47, "isotope": "43Ca", "quadrupole_coupling_size_MHz": 2.51, "highest_NQR_line_MHz": 0.527}, "Ca2": {"Vzz_1e21_V_per_m2": 2.64, "asymmetry": 0.54, "isotope": "43Ca", "quadrupole_coupling_size_MHz": 2.61, "highest_NQR_line_MHz": 0.541}, "Mo": {"Vzz_1e21_V_per_m2": -11.4, "asymmetry": 0.0, "isotope": "95Mo", "quadrupole_coupling_size_MHz": 6.05, "highest_NQR_line_MHz": 1.82}, "O1": {"Vzz_1e21_V_per_m2": 0.55, "asymmetry": 0.0, "Vzz_axis": "along c (towards a neighbouring Ca)", "isotope": "17O", "quadrupole_coupling_size_MHz": 0.338, "highest_NQR_line_MHz": 0.102}, "O2": {"Vzz_1e21_V_per_m2": 4.53, "asymmetry": 0.0, "Vzz_axis": "along c (towards a neighbouring Mo)", "isotope": "17O", "quadrupole_coupling_size_MHz": 2.8, "highest_NQR_line_MHz": 0.841}, "O3": {"Vzz_1e21_V_per_m2": -3.09, "asymmetry": 0.61, "Vzz_axis": "along c", "isotope": "17O", "quadrupole_coupling_size_MHz": 1.91, "highest_NQR_line_MHz": 0.54}}}, "ground_state": {"method": "r²SCAN+U", "program": "dft", "energy_above_hull_meV_per_atom": 9, "magnetic_order": "antiferromagnetic"}, "notes_on_the_results": {"notes": ["By Löwdin's projections, O1's p orbital along the axis of Vzz holds 1.69 electrons, and the two across it 1.69 each on average; O2's p orbital along the axis of Vzz holds 1.62 electrons, and the two across it 1.72 each on average; O3's p orbital along the axis of Vzz holds 1.73 electrons, and the two across it 1.65 each on average. These counts move charge from anions to cations, so they compare only between sites with like neighbours, and to about 0.03 electron. In our tests an imbalance of under 0.2 electron followed the gradient poorly.", "The remaining notes are on the crystal's structure and ground state.", "The crystal's structure is within 0.1 Å of space group Fm-3m.", "The crystal's relaxation began in space group Fm-3m with 15 atoms in the primitive cell, and didn't keep that symmetry.", "The electrons with a U may settle in several states, and this is the lowest that a search found in this cell."]}, "run_times": {"this_property": ["r²SCAN+U single point with electric field gradients (30 atoms, 100 k-points, spin-polarised): 21 s on 16 vCPUs (AMD EPYC).", "r²SCAN+U single point (30 atoms, 100 k-points, spin-polarised): 24 s on 16 vCPUs (AMD EPYC).", "Together these used 12 vCPU-minutes."]}}